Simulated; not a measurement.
{"formula": "LaIrSn2", "space_group": "Cmcm", "property": "electric field gradients and quadrupole couplings", "method": {"name": "r²SCAN", "program": "dft", "known_error": "These runs use's own PAW data, which differ from the ground state's."}, "notes": ["The gradients are for atoms at rest. Vzz is the tensor's principal value of largest size. A coupling is the size of eQVzz/h, for the isotope's tabulated quadrupole moment Q (Stone, IAEA, INDC(NDS)-0833, 2021).", "Spin–orbit coupling is left out, which can move the gradients at and beside Ir and Sn. In our tests it moved some heavy elements' by next to nothing, and Bi's in Bi₂Se₃ by over half."], "caution": "Some of these results are doubtful; see the notes after them.", "structure": {"cell": {"a": 4.454, "b": 11.447, "c": 7.471}, "sites": [["La", "4c", 0, 0.0686, 0.25], ["Ir", "4c", 0, 0.7989, 0.25], ["Sn", "8f", 0, 0.3495, 0.0452]], "relaxed_in": "r²SCAN", "starting_structure": "a calculated one from the Open Quantum Materials Database"}, "values": {"sites": {"La": {"Vzz_1e21_V_per_m2": -10.0, "asymmetry": 0.88, "isotope": "139La", "quadrupole_coupling_size_MHz": 50.0, "highest_NQR_line_MHz": 9.83}, "Ir": {"Vzz_1e21_V_per_m2": -9.61, "asymmetry": 0.68, "Vzz_axis": "along a", "isotope": "191Ir", "quadrupole_coupling_size_MHz": 190, "highest_NQR_line_MHz": 102}, "Sn": {"Vzz_1e21_V_per_m2": 14.7, "asymmetry": 0.42}}}, "ground_state": {"method": "r²SCAN", "program": "dft", "energy_above_hull_meV_per_atom": 34, "magnetic_order": "none"}, "notes_on_the_results": {"notes": ["By Löwdin's projections in the DFT code, Ir's d orbitals hold 8.17 electrons, and dxy + dx²−y² − (dxz + dyz)/2 − dz² is −0.04, with z along the axis of Vzz. These counts move charge from anions to cations, so they compare only between sites with like neighbours, and to about 0.03 electron. A positive imbalance makes Vzz more positive, but uneven p orbitals, which aren't counted, often outweigh it.", "The gradient at Ir is less sure than the known error says.", "At La and Sn, a coarser mesh of k-points may change the gradient by up to a quarter, or by 0.04 × 10²¹ V/m² where it is small.", "Where the asymmetry is near 1, Vzz's sign and axis say little.", "The remaining notes are on the crystal's structure and ground state.", "The crystal lies 34 meV per atom above another structure of this formula, one built by analogy with a form of LaRhSn₂, in space group Cmcm too but with its atoms arranged differently."]}, "run_times": {"this_property": ["r²SCAN single point with electric field gradients (8 atoms, 2,058 k-points): 3.3 min on 4 vCPUs (Intel Xeon).", "r²SCAN single point with electric field gradients on a coarser k-mesh as a check (8 atoms, 960 k-points): 1.8 min on 4 vCPUs (Intel Xeon).", "r²SCAN single point (8 atoms, 540 k-points): 52 s on 4 vCPUs (Intel Xeon).", "Together these used 24 vCPU-minutes."]}}